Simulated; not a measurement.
{"material": "HfO2 with Be on 9.38% of the cation sites and compensating vacancies on 4.69% of the O sites, stress-free", "series": ["HfO2 with 3 X on cation sites and 3 anion vacancies, in a cell of 32 formula units, stress-free: the element X changes", "Fluorite oxides with 3 Be on cation sites and 3 anion vacancies, in a cell of 32 formula units, stress-free: the host changes", "HfO2 with n Be on cation sites and n anion vacancies, in a cell of 32 formula units, stress-free: the number n changes"], "method": "Plane-wave PAW DFT in our DFT code, with static nuclei, in a neutral periodic cell of 32 formula units, Hf29Be3O61. Structures were searched with the learned potential PET-MAD, which also proposed the steps, and relaxed on r²SCAN+rVV10's forces at the k-point (¼, ¼, ¼). Values in r²SCAN, PBEsol and LDA are each relaxed again in that functional, on its own lattice, and HSE06's are single points on the r²SCAN+rVV10 structures. Energies, gaps and charges are taken on four k-points that include Γ, after a search for lower electronic states, which also tries spin in the main method, and in the others if the gap is narrow. A gap is between the last filled and the first empty level there, a defect's included. The smooth cutoff is centred at 570 eV, or 510 eV in HSE06. The cell's edges are free and its angles held, but for the monoclinic phase's own. The polar phase's long axis is a, its polar and spacer layers alternate along b, and its polar axis is c. Space groups are those of the pure oxides. Each phase was tested for a plateau by relaxing its atoms further, towards 0.001 eV/Å, and then its cell if they moved, and any fall of over 0.5 meV per formula unit was kept. The cations are in one fixed quasi-random arrangement. Coordinations are Hoppe's effective ones, with their weighted bond lengths. PET-MAD tried each compensating vacancy or guest anion on each site in turn, separately in each stress-free phase. With several such vacancies that reaches only a few of their arrangements, so a phase's lowest one may lie several to tens of meV per formula unit under the one that is given. The search for the tetragonal phase leans against forms in which Hf and Zr lose their eighth bond, and of two searches for a sevenfold phase, one that keeps it whole is preferred to one that half collapses. Two cells' levels are lined up by the mean electrostatic potential at their O atoms. There is no vibrational, surface or interface energy.", "known_errors": ["The checks against measurements give mean differences, for r²SCAN+rVV10 unless another method is named. Our marks were set beforehand. A value's is in brackets, and changes between compositions or stresses have to be within 50% of their size, with 80% going the right way.", "The polar phase's lattice constants, against measured ones of HfO2 with Ce, Y or Zr and of ZrO2: 0.6% off on 16 values (mark 1%). This met our marks.", "The HSE06 gap, against a film of Hf0.5Zr0.5O2: 6% too high on 1 value (mark 10%). This met our marks.", "The tetragonal phase's energy over the monoclinic's at 0 K, against the heats of that change in hot HfO2 and ZrO2: 28% too high on 2 values (mark 30%); the change is 98% off. This missed our marks.", "Whether the dopants with which one lab found a high remanent polarisation (Y, La, Sr, Ba, Nd, Sm and Er) favour polar over monoclinic HfO2, at 6.25%, more than those with a low one (Al, Ga, In, Mg, Co and Ni): 42 of 42 pairs go the right way. This met our marks. The order within either group wasn't tested.", "Which way HfO2's phases move with more Y, Sr, Ba, Mg or Ce, against experiment: 5 of 6 go the right way. This met our marks. The wrong one is Mg's.", "Other dopants weren't checked, nor the effects of vacancies or strain.", "VASP's r²SCAN+rVV10 differs by 6% on 23 energies (of 36 meV per formula unit on average).", "In undoped crystals, on 33 energies (of 47 meV per formula unit on average), the differences from the RPA are 6% for r²SCAN+rVV10, 33% for r²SCAN, 13% for PBEsol, 35% for LDA and 50% for HSE06.", "A doped cell's stress-free phases are searched twice, the second time harder. So a lower form may remain.", "Another quasi-random arrangement of the dopants changed 84 energies between phases by 24% on average, and 28 meV per formula unit at most."], "doubts": ["Some of these results are doubtful; see the notes after them."], "energy_over_the_polar_phase_meV_per_formula_unit": {"monoclinic (P2₁/c)": {"r²SCAN+rVV10": -55.8, "r²SCAN": -73.2, "PBEsol": -66.4, "LDA": -54.9, "HSE06": -84.4, "methods_agree_on_the_sign": "yes"}, "antipolar orthorhombic (Pbca)": {"r²SCAN+rVV10": -11.8, "r²SCAN": -10.5, "PBEsol": -10.1, "LDA": -11.4, "HSE06": -9.8, "methods_agree_on_the_sign": "yes"}, "tetragonal (P4₂/nmc)": {"r²SCAN+rVV10": -79.5, "r²SCAN": -81.4, "PBEsol": -76.8, "LDA": -80.4, "HSE06": -88.2, "methods_agree_on_the_sign": "yes"}}, "lowest_of_these": {"r²SCAN+rVV10": "tetragonal", "r²SCAN": "tetragonal", "PBEsol": "tetragonal", "LDA": "tetragonal", "HSE06": "tetragonal"}, "r²SCAN+rVV10_over_the_polar_phase_in_two_other_quasi_random_arrangements_searched_once_meV_per_formula_unit": [{"monoclinic": -40.8, "antipolar": -11.8, "tetragonal": -47.6}, {"monoclinic": -33.0, "antipolar": -16.2, "tetragonal": -51.9}], "changes": {"from": "HfO2, stress-free", "the monoclinic (P2₁/c) phase's energy over the polar phase's, in meV per formula unit": {"r²SCAN+rVV10": -11.6, "r²SCAN": -11.5, "PBEsol": -5.6, "LDA": -5.3, "HSE06": -15.1, "methods_agree_on_the_sign": "yes"}, "the antipolar orthorhombic (Pbca) phase's energy over the polar phase's, in meV per formula unit": {"r²SCAN+rVV10": 8.0, "r²SCAN": 5.5, "PBEsol": 6.6, "LDA": 7.2, "HSE06": 3.6, "methods_agree_on_the_sign": "yes"}, "the tetragonal (P4₂/nmc) phase's energy over the polar phase's, in meV per formula unit": {"r²SCAN+rVV10": -160.8, "r²SCAN": -164.1, "PBEsol": -152.1, "LDA": -148.7, "HSE06": -165.4, "methods_agree_on_the_sign": "yes"}, "the polar phase's gap, in eV": {"r²SCAN+rVV10": -0.39, "r²SCAN": -0.34, "PBEsol": -0.31, "LDA": -0.32, "HSE06": -0.41, "methods_agree_on_the_sign": "yes"}, "the polar phase's last filled and first empty levels, in eV": {"HSE06": [0.03, -0.38]}}, "phases": {"polar orthorhombic (Pca2₁)": {"search": "PET-MAD relaxed 387 starts, of which 214 kept this phase, and r²SCAN+rVV10 refined 17.", "r²SCAN+rVV10": {"a_b_c_A": [5.198, 5.035, 5.019], "volume_per_cation_site_A3": 32.84, "by_element": {"Be": {"coordination": 3.6, "bond_A": 1.643, "bader_charge_e": 1.77}, "Hf": {"coordination": 6.4, "bond_A": 2.116, "bader_charge_e": 2.72}, "O": {"coordination": 3.0, "bond_A": 2.049, "bader_charge_e": -1.38}}, "mean_anion_shifts_from_fluorite_A": {"tetragonal_along_a": 0.311, "polar_along_c": 0.24, "antipolar_along_c": 0.215}, "rms_shift_from_the_pure_phase_A": 0.31}, "r²SCAN": {"a_b_c_A": [5.216, 5.047, 5.033]}, "PBEsol": {"a_b_c_A": [5.196, 5.035, 5.019]}, "LDA": {"a_b_c_A": [5.145, 4.994, 4.976]}, "gap_eV": {"r²SCAN+rVV10": 4.59, "r²SCAN": 4.64, "PBEsol": 4.07, "LDA": 4.05, "HSE06": 5.73}, "lowest_sites_found": [{"what": "anion vacancy", "bonded_sites": ["Be", "Hf", "Hf"], "nearest_dopant_A": 2.1, "nearest_vacancy_A": 3.0}, {"what": "anion vacancy", "bonded_sites": ["Be", "Be", "Hf", "Hf"], "nearest_dopant_A": 2.1, "nearest_vacancy_A": 3.1}, {"what": "anion vacancy", "bonded_sites": ["Hf", "Hf", "Hf"], "nearest_dopant_A": 3.5, "nearest_vacancy_A": 3.0}]}, "monoclinic (P2₁/c)": {"search": "PET-MAD relaxed 211 starts, of which 211 kept this phase, and r²SCAN+rVV10 refined 18.", "r²SCAN+rVV10": {"a_b_c_A": [5.277, 5.099, 5.144], "angles_deg": [90.0, 90.0, 99.1], "volume_per_cation_site_A3": 34.16, "by_element": {"Be": {"coordination": 3.0, "bond_A": 1.553, "bader_charge_e": 1.76}, "Hf": {"coordination": 6.5, "bond_A": 2.116, "bader_charge_e": 2.71}, "O": {"coordination": 3.0, "bond_A": 2.037, "bader_charge_e": -1.38}}}, "r²SCAN": {"a_b_c_A": [5.3, 5.119, 5.149], "angles_deg": [90.0, 90.0, 99.2]}, "PBEsol": {"a_b_c_A": [5.279, 5.103, 5.144], "angles_deg": [90.0, 90.0, 99.4]}, "LDA": {"a_b_c_A": [5.228, 5.055, 5.106], "angles_deg": [90.0, 90.0, 99.4]}, "gap_eV": {"r²SCAN+rVV10": 4.04, "r²SCAN": 4.14, "PBEsol": 3.67, "LDA": 3.59, "HSE06": 5.23}, "last_filled_and_first_empty_levels'_shifts_from_the_polar_phase_eV": {"HSE06": [0.06, -0.45]}, "lowest_sites_found": [{"what": "anion vacancy", "bonded_sites": ["Be", "Hf", "Hf"], "nearest_dopant_A": 2.0, "nearest_vacancy_A": 2.8}, {"what": "anion vacancy", "bonded_sites": ["Be", "Be", "Hf", "Hf"], "nearest_dopant_A": 2.1, "nearest_vacancy_A": 5.4}, {"what": "anion vacancy", "bonded_sites": ["Be", "Hf", "Hf"], "nearest_dopant_A": 2.1, "nearest_vacancy_A": 2.8}]}, "antipolar orthorhombic (Pbca)": {"search": "PET-MAD relaxed 227 starts, of which 213 kept this phase, and r²SCAN+rVV10 refined 18.", "r²SCAN+rVV10": {"a_b_c_A": [5.19, 4.995, 5.061], "volume_per_cation_site_A3": 32.8, "by_element": {"Be": {"coordination": 3.2, "bond_A": 1.609, "bader_charge_e": 1.76}, "Hf": {"coordination": 6.6, "bond_A": 2.122, "bader_charge_e": 2.72}, "O": {"coordination": 3.0, "bond_A": 2.044, "bader_charge_e": -1.38}}}, "r²SCAN": {"a_b_c_A": [5.203, 5.012, 5.076]}, "PBEsol": {"a_b_c_A": [5.191, 4.997, 5.06]}, "LDA": {"a_b_c_A": [5.148, 4.952, 5.014]}, "gap_eV": {"r²SCAN+rVV10": 4.43, "r²SCAN": 4.51, "PBEsol": 3.97, "LDA": 3.94, "HSE06": 5.63}, "last_filled_and_first_empty_levels'_shifts_from_the_polar_phase_eV": {"HSE06": [0.1, 0.0]}, "lowest_sites_found": [{"what": "anion vacancy", "bonded_sites": ["Be", "Hf", "Hf"], "nearest_dopant_A": 2.1, "nearest_vacancy_A": 4.7}, {"what": "anion vacancy", "bonded_sites": ["Be", "Hf", "Hf"], "nearest_dopant_A": 2.0, "nearest_vacancy_A": 3.4}, {"what": "anion vacancy", "bonded_sites": ["Be", "Be", "Hf", "Hf"], "nearest_dopant_A": 2.2, "nearest_vacancy_A": 3.4}]}, "tetragonal (P4₂/nmc)": {"search": "PET-MAD relaxed 395 starts, of which 240 kept this phase, and r²SCAN+rVV10 refined 13.", "r²SCAN+rVV10": {"a_b_c_A": [5.044, 5.055, 5.164], "volume_per_cation_site_A3": 32.92, "by_element": {"Be": {"coordination": 3.5, "bond_A": 1.605, "bader_charge_e": 1.76}, "Hf": {"coordination": 6.4, "bond_A": 2.121, "bader_charge_e": 2.73}, "O": {"coordination": 3.0, "bond_A": 2.053, "bader_charge_e": -1.38}}, "rms_shift_from_the_pure_phase_A": 0.4, "share_of_Hf_and_Zr_with_eight_bonds_of_those_that_vacancies_allow": 0.33}, "r²SCAN": {"a_b_c_A": [5.058, 5.07, 5.183]}, "PBEsol": {"a_b_c_A": [5.043, 5.058, 5.162]}, "LDA": {"a_b_c_A": [5.0, 5.012, 5.11]}, "gap_eV": {"r²SCAN+rVV10": 4.79, "r²SCAN": 4.83, "PBEsol": 4.26, "LDA": 4.22, "HSE06": 5.94}, "last_filled_and_first_empty_levels'_shifts_from_the_polar_phase_eV": {"HSE06": [-0.05, 0.16]}, "lowest_sites_found": [{"what": "anion vacancy", "bonded_sites": ["Be", "Hf", "Hf", "Hf"], "nearest_dopant_A": 2.1, "nearest_vacancy_A": 5.7}, {"what": "anion vacancy", "bonded_sites": ["Be", "Hf", "Hf", "Hf"], "nearest_dopant_A": 2.1, "nearest_vacancy_A": 5.7}, {"what": "anion vacancy", "bonded_sites": ["Be", "Hf", "Hf", "Hf"], "nearest_dopant_A": 2.1, "nearest_vacancy_A": 5.7}]}, "non-polar orthorhombic (Pbcn)": {"search": "PET-MAD relaxed 515 starts, of which 94 kept this phase, and r²SCAN+rVV10 refined 8.", "not_found": "In r²SCAN+rVV10 it relaxed to a structure nearer to the tetragonal phase. It ended 0.45 Å rms from the pure tetragonal phase, with 7 atoms over 0.7 Å from its sites, and 30% of the way to the polar phase. That end lies at -23.9 meV per formula unit from the polar phase."}}, "r²SCAN+rVV10_structure_of_the_polar_phase": {"cell_A": [[10.396, 0.0, 0.0], [0.0, 10.07, 0.0], [0.0, 0.0, 10.038]], "fractional_positions": {"Be": "0.9538 0.0297 0.9486; 0.1974 0.4465 0.2345; 0.5535 0.4165 0.5087", "Hf": "0.0168 0.0113 0.4965; 0.9828 0.2240 0.2310; 0.9864 0.2416 0.7503; 0.0204 0.5047 0.0026; 0.0238 0.5054 0.4945; 0.0068 0.7353 0.2540; 0.9802 0.7485 0.7542; 0.2375 0.0218 0.2531; 0.2351 0.0266 0.7514; 0.2566 0.2601 0.0232; 0.2657 0.2629 0.4959; 0.2409 0.5141 0.7496; 0.2592 0.7243 0.0339; 0.2416 0.7664 0.5330; 0.5039 0.0177 0.9996; 0.5135 0.0133 0.4981; 0.4891 0.2568 0.2565; 0.4796 0.2558 0.7551; 0.5187 0.5220 0.0071; 0.5247 0.7515 0.2733; 0.4875 0.7296 0.7335; 0.7371 0.0100 0.2370; 0.7261 0.0068 0.7458; 0.7590 0.2479 0.9927; 0.7757 0.2392 0.4951; 0.7443 0.5058 0.2527; 0.7346 0.5128 0.7431; 0.7756 0.7541 0.0001; 0.7723 0.7369 0.4954", "O": "0.1382 0.1288 0.1251; 0.1163 0.1474 0.3691; 0.1390 0.1491 0.6225; 0.0839 0.0967 0.8709; 0.0836 0.3700 0.1466; 0.1819 0.4157 0.3968; 0.0771 0.4011 0.6612; 0.1762 0.4022 0.9081; 0.1533 0.5920 0.1525; 0.1222 0.6643 0.4021; 0.1258 0.6417 0.6473; 0.1159 0.6606 0.8993; 0.1584 0.8510 0.1654; 0.1825 0.9237 0.4237; 0.0875 0.8953 0.6594; 0.3869 0.1165 0.1364; 0.3669 0.1161 0.3826; 0.3867 0.1125 0.6324; 0.3470 0.1290 0.8836; 0.3220 0.3599 0.1842; 0.4412 0.3475 0.4365; 0.3190 0.3509 0.6730; 0.4293 0.3561 0.9316; 0.4085 0.6529 0.1447; 0.3704 0.6209 0.6143; 0.3676 0.6145 0.8829; 0.4125 0.8341 0.4175; 0.3232 0.8546 0.7005; 0.3656 0.8798 0.9701; 0.6331 0.1490 0.1205; 0.6188 0.1390 0.3700; 0.6367 0.1403 0.6171; 0.6026 0.1451 0.8701; 0.5756 0.4150 0.1752; 0.6813 0.3986 0.4249; 0.5714 0.4093 0.6647; 0.6768 0.4145 0.9193; 0.6567 0.6441 0.1256; 0.6365 0.6365 0.3770; 0.6427 0.6558 0.6306; 0.6119 0.6515 0.8771; 0.5658 0.9124 0.1685; 0.6663 0.8935 0.4076; 0.5639 0.9061 0.6692; 0.6664 0.9078 0.9241; 0.8862 0.0960 0.1015; 0.8670 0.0997 0.3654; 0.8900 0.1076 0.6214; 0.8457 0.1178 0.8634; 0.8236 0.3393 0.1685; 0.9345 0.3402 0.4130; 0.8222 0.3441 0.6701; 0.9290 0.3461 0.9192; 0.9020 0.6096 0.1259; 0.8814 0.6036 0.3720; 0.8861 0.6081 0.6229; 0.8659 0.6168 0.8747; 0.8344 0.8442 0.1768; 0.9344 0.8469 0.4183; 0.8242 0.8505 0.6681; 0.9319 0.8709 0.9182"}}, "notes_on_the_results": {"doubts": ["The cell that is listed as the polar phase is strongly distorted, and lies 26% of the way to the tetragonal phase. The other energies count from it.", "Of two searches for the stress-free polar phase, before any neutral vacancy was added, the less distorted cell was kept, which lay 26% of the way to another phase or variant. The other, at 36%, was 3 meV per formula unit lower in r²SCAN+rVV10.", "The cell that is listed as tetragonal is so only on average. It has distorted with the cell's own period, and only 33% of the Hf and Zr that could have eight bonds keep them. An undistorted tetragonal phase would lie higher."]}, "run_times": ["one phase's search with PET-MAD, and its r²SCAN+rVV10 relaxations in our DFT code, 20 runs (93 atoms): 707 to 7,985 s each on 8 vCPUs (AMD EPYC, Intel Xeon).", "tighter r²SCAN+rVV10 relaxations of the phases in our DFT code, 12 runs (93 atoms): 75 to 417 s each on 8 vCPUs (AMD EPYC, AMD EPYC 9755, Intel Xeon).", "r²SCAN+rVV10 single points in our DFT code, with a search for lower electronic states and Bader charges (93 atoms): 1,756 s on 16 vCPUs (Intel Xeon).", "the phases, bands and saddle relaxed again in r²SCAN, in our DFT code, with steps from PET-MAD (93 atoms): 1,266 s on 8 vCPUs (AMD EPYC).", "tighter r²SCAN relaxations of the phases in our DFT code (93 atoms): 244 s on 8 vCPUs (AMD EPYC).", "r²SCAN single points in our DFT code, with a search for lower electronic states (93 atoms): 337 s on 16 vCPUs (Intel Xeon).", "the phases, bands and saddle relaxed again in PBEsol, in our DFT code, with steps from PET-MAD (93 atoms): 1,454 s on 8 vCPUs (Intel Xeon).", "tighter PBEsol relaxations of the phases in our DFT code (93 atoms): 229 s on 8 vCPUs (Intel Xeon).", "PBEsol single points in our DFT code, with a search for lower electronic states (93 atoms): 124 s on 16 vCPUs (Intel Xeon).", "the phases, bands and saddle relaxed again in LDA, in our DFT code, with steps from PET-MAD (93 atoms): 1,562 s on 8 vCPUs (Intel Xeon).", "tighter LDA relaxations of the phases in our DFT code (93 atoms): 143 s on 8 vCPUs (AMD EPYC).", "LDA single points in our DFT code, with a search for lower electronic states (93 atoms): 107 s on 16 vCPUs (AMD EPYC).", "HSE06 single points in our DFT code, with a search for lower electronic states (93 atoms): 60 s on one H100.", "r²SCAN+rVV10 single points in our DFT code, with a search for lower electronic states, 2 runs (93 atoms): 251 to 266 s each on 16 vCPUs (AMD EPYC 9755)."]}